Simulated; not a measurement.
{"formula": "ScMn2Pd5", "space_group": "I4/mmm", "property": "magnetic ground state among collinear orders", "method": {"name": "r²SCAN", "program": "dft", "known_error": "On metals of V to Ni other than oxides and halides in our tests, it told rightly whether a magnet has a net moment or is an antiferromagnet in 82 of 96, made strong magnets' net moments 14% too large on average, and gave moments to 13 of 22 that have no magnetic order. Its competing phases and elements may have used any of our builds. Put on one zero, their energies agreed within 0.13 meV per atom in nine of ten, but about one magnetic run in fifty ended in another state."}, "notes": ["The moments are spins alone, and a site's is that within a sphere whose radius is about 0.4 of its atom's shortest bond.", "A label such as Pd1 counts that element's sites, in the structure's order.", "Plain r²SCAN's moments in the antiferromagnetic metals that we tested were about right where the measured ones are large, but 1 to 2 μB too high where those are about 2 μB or less. Plain r²SCAN also gives moments, small or large, to many metals that have no magnetic order."], "caution": "Some of these results are doubtful; see the notes after them.", "values": {"magnetic_order": "antiferromagnetic", "kind_of_order_is_decided_in_this_method": true, "net_moment_μB_per_formula_unit": 0.0, "site_moments_μB": {"Mn": [4.09, -4.09], "Pd1": [0.04, -0.04]}, "list_of_orders": [{"order": "the ground state's order (spins opposed in all of the Mn–Mn pairs at 2.88 Å and none at 7.39 Å)", "energy_meV_per_magnetic_atom": -114}, {"order": "spins opposed in all of the Mn–Mn pairs at 2.88 Å and all at 7.39 Å", "energy_meV_per_magnetic_atom": -99}, {"order": "spins opposed in half of the Mn–Mn pairs at 2.88 Å and half at 7.39 Å", "energy_meV_per_magnetic_atom": -32}, {"order": "spins opposed in half of the Mn–Mn pairs at 2.88 Å and all at 7.39 Å", "energy_meV_per_magnetic_atom": -1.6}, {"order": "parallel spins", "energy_meV_per_magnetic_atom": 0}]}, "structure": {"cell": {"a": 4.027, "c": 15.065}, "sites": [["Sc", "2a", 0, 0, 0], ["Mn", "4e", 0, 0, 0.2511], ["Pd", "2b", 0, 0, 0.5], ["Pd", "8g", 0, 0.5, 0.1318]], "relaxed_in": "r²SCAN", "starting_structure": "a calculated one from the Alexandria database"}, "ground_state": {"method": "r²SCAN", "program": "dft", "energy_above_hull_meV_per_atom": 23}, "notes_on_the_results": {"notes": ["By their coarse meshes of k-points, the list's energies can be several meV off.", "Spins are opposed in all of the Mn–Mn pairs at 2.85 Å and in none at 4.03 Å. The spins form alternating (100) layers, 2.0 Å apart.", "This is the lowest state found from eight collinear starts. The list's distances and energies, per Mn, are from rougher runs with fewer k-points, on the structure relaxed from parallel spins. With the two compared states relaxed and with the full k-points, this state lies 129 meV per Mn below parallel spins. The list leaves out further states, from −25 up."]}}